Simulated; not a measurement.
{"title": "an adsorbed IrO₂ taking O from the terrace, and leaving as IrO₃, on Ir(111) with 4 O on the cell's terrace", "sort": "a metal adatom's uptake of a ligand, and its desorption", "process": "chemical etching, by neutral molecules or atoms in a vacuum, with no ions, light or solvent", "equation": "*IrO₂ + *O → IrO₃(g)", "notation": "A star marks an atom or group that is bound to the metal, and (g) one molecule in the gas. The adatom is written with every ligand that touches it, whether or not that also touches the terrace.", "surface": "Ir(111), with one Ir adatom as *IrO₂, and 4 further O on the terrace in each cell (3.9 per nm²). A learned potential relaxed 240 arrangements, and DFT 3 of the lowest that have just those ligands on the adatom, a further O near it and a whole terrace. The lowest that kept those ligands and the terrace in DFT is used, and another form may be lower.", "series": [{"series": "A metal's adatom takes a ligand from the terrace and desorbs (the element that it takes: O; the atoms of that element that it already has: 2; its other ligands, which are O atoms: 0; the atoms of that element on the cell's terrace: 4)", "what_changes": "the metal and its face", "here": "Ir on Ir(111)"}, {"series": "A metal's adatom takes a ligand from the terrace and desorbs (the metal and its face: Ir on Ir(111); the atoms of that element that it already has: 2; its other ligands, which are O atoms: 0; the atoms of that element on the cell's terrace: 4)", "what_changes": "the element that it takes", "here": "O"}, {"series": "A metal's adatom takes a ligand from the terrace and desorbs (the metal and its face: Ir on Ir(111); the element that it takes: O; its other ligands, which are O atoms: 0; the atoms of that element on the cell's terrace: 4)", "what_changes": "the atoms of that element that it already has", "here": 2}, {"series": "A metal's adatom takes a ligand from the terrace and desorbs (the metal and its face: Ir on Ir(111); the element that it takes: O; the atoms of that element that it already has: 2; its other ligands, which are O atoms: 0)", "what_changes": "the atoms of that element on the cell's terrace", "here": 4}], "method": {"slab": "The slab was cut from the bulk crystal, with 4 atomic layers. The lowest 2 are held at the bulk's places. For this record DFT relaxed all but the 32 held atoms of the slab's 71 (Ir₆₅O₆), in a periodic cell of 10.84 by 10.84 Å at 120° (1.02 nm²) that is 22.5 Å high.", "dft": "Plane-wave PAW DFT, with a cutoff of 570 eV (around which the plane waves fade out), a 3×3 mesh of k-points shifted from Γ by 0.5 and 0.5 of a step, Gaussian smearing of 0.2 eV and a dipole correction. Each gas is one molecule in a box, at the same cutoff. Structures were converged on r²SCAN+rVV10's own forces, to 0.03 eV/Å unless a doubt says otherwise, by our optimiser, in which a learned potential only chooses the next point. Each energy is then a single point with a search for lower electronic states, magnetic ones included. The values in rev-vdW-DF2 and RPBE are such single points on r²SCAN+rVV10's structures, and not those methods' own minima or saddles. RPBE has no dispersion term, so can put a state that dispersion binds, as it does a large adsorbed molecule, far too high.", "search": "Paths were searched with the potential PET-MAD (PET-MAD-S 1.6, learned from r²SCAN without spin), with D3(BJ) added. From 2 choices of reacting atoms it relaxed 380 poses with the bonds half made, tried to climb from 5 of them to saddles, and drove the bonds from 40 other starts, and found 43 paths, repeats included. The choices were of these sorts: with O pulled along the terrace; with O pulled off the terrace. 5 of the lowest paths were then tried in DFT. Each saddle has a negative curvature in DFT, and was followed down on both sides. A lower path, or another reaction altogether, may exist. Beside those counts, a second search from 42 new starts, with another learned potential, offered DFT two further paths. A further search with the first potential set a terrace's O down all around the group, and pulled it in from 2 places where it came to rest. That gave no path, or none that looked clearly better, for DFT to follow. The path from those searches leaves out a move of over 1 Å on the terrace. So a learned potential tried 266 hops, turns and uptakes, in search of a whole route, with any minima that the terrace's symmetry or an exchange of like atoms relates taken as one. DFT sized 1 route, by a few steps of relaxation at new minima, and across the proposed modes of new saddles. The record gives the best that DFT then followed, with each saddle converged and followed down on both sides. ", "zero_point_terms": "They are harmonic, from the vibrations of 9 atoms at and around the reacting bonds, with all the others held.", "warnings": "The optimiser's points go through the program's interface for dynamics, which can warn of a trajectory's energy whenever the search jumps to an unrelated structure. A real change of electronic state at a given structure shows against its single point, and is then listed as a doubt."}, "known_errors": ["This sort of step hasn't been checked against measurements. In a related check of 14 measured bonds of H, O, Cl and I atoms to metals, r²SCAN+rVV10 overbound by a mean 12% (28% in the four with a halogen), where RPBE erred by 5%.", "In 25 such steps whose site and path were searched again, from other seeds and harder, the barrier moved by a mean 0.09 eV (16%). It fell by 0.1 to 0.2 eV in four, and rose by 0.1 to 0.5 eV in six. ", "Energies are electronic ones, extrapolated to no smearing, with no zero-point, thermal or entropy terms and no spin–orbit coupling. They hold for this slab and coverage, and the slab's size wasn't varied for this case.", "The adatom stands for one that a step edge, an ion or earlier etching has supplied, and the cost of making it isn't included. Real metals often etch through a thicker reacted layer, or as dimers and trimers, which weren't calculated.", "In tests on other adsorbates, a slab of six planes bound them more strongly than this one, by a mean 0.11 eV in r²SCAN+rVV10 (5% for CO)."], "doubts": ["The leaving molecule has an open shell, for which semilocal DFT without spin–orbit coupling is less sure. That bears only on the energies to the gas.", "Some of these results are doubtful; see the notes after them."], "reacting_bonds": {"mechanism_searched": "The adatom binds one more O, which may also stay bound to the terrace. The path ends at the adsorbed IrO₃, if that has a minimum, and the desorption is then given only as an energy.", "bonds_to_form": ["Ir65–O68"], "bonds_free_to_break_or_stay": ["Ir49–O68", "Ir50–O68", "Ir54–O68"]}, "outcome": "Two saddles were found on the path. The step's largest rise is from the surface before the step to the products apart. The path's end is barely a minimum, and would hardly last. At the path's end the new ligand is on 2 terrace atoms.", "values": [{"quantity": "barrier", "definition": "The energy of saddle 2 less that of the surface before the step. It's the path's largest rise from a minimum to a later saddle.", "eV": {"r²SCAN+rVV10": 0.99, "rev-vdW-DF2": 0.88, "RPBE": 0.89}, "agreement": "The slab's 2 methods with dispersion span 0.11 eV, or 11% of r²SCAN+rVV10's value.", "zero_point_term_to_add_eV": {"r²SCAN+rVV10": -0.01}}, {"quantity": "reverse barrier", "definition": "The energy of saddle 2 less that of the path's end. It's the largest such rise on the way back from the path's end, from a minimum that has the new bond, and before any clearly lower one that lacks it.", "eV": {"r²SCAN+rVV10": 0.01, "rev-vdW-DF2": 0.0, "RPBE": 0.0}, "agreement": "The slab's 2 methods with dispersion span 0.01 eV.", "zero_point_term_to_add_eV": {"r²SCAN+rVV10": -0.01}}, {"quantity": "largest rise", "definition": "Each method's own largest rise from one state to a later one, between the reactants and the products, among the states that it calculated. In r²SCAN+rVV10 it's from the surface before the step to the products apart.", "eV": {"r²SCAN+rVV10": 3.88, "rev-vdW-DF2": 3.36, "RPBE": 1.92}, "agreement": "The slab's 2 methods with dispersion span 0.52 eV, or 13% of r²SCAN+rVV10's value.", "zero_point_term_to_add_eV": {"r²SCAN+rVV10": -0.05}}, {"quantity": "reaction energy", "definition": "The energy of the products apart less that of the surface before the step. It's negative where the step releases energy. The surface after is the lowest of 3 relaxed forms.", "eV": {"r²SCAN+rVV10": 3.88, "rev-vdW-DF2": 3.36, "RPBE": 1.92}, "agreement": "The slab's 2 methods with dispersion agree on the sign, and span 0.52 eV, or 13% of r²SCAN+rVV10's value. RPBE, without dispersion, has the same sign as r²SCAN+rVV10.", "zero_point_term_to_add_eV": {"r²SCAN+rVV10": -0.05}}, {"quantity": "reaction energy before anything leaves", "definition": "The energy of the path's end less that of the surface before the step. The path's end may not be the adsorbed product's lowest form.", "eV": {"r²SCAN+rVV10": 0.99, "rev-vdW-DF2": 0.88, "RPBE": 0.89}, "agreement": "The slab's 2 methods with dispersion agree on the sign, and span 0.11 eV, or 11% of r²SCAN+rVV10's value. RPBE, without dispersion, has the same sign as r²SCAN+rVV10.", "zero_point_term_to_add_eV": {"r²SCAN+rVV10": 0.0}}, {"quantity": "desorption energy of what leaves", "definition": "The energy of the products apart less that of the path's end. It includes the surface's relaxation afterwards, and no barrier to it was searched for. The path's end may not be the adsorbed product's lowest form.", "eV": {"r²SCAN+rVV10": 2.89, "rev-vdW-DF2": 2.47, "RPBE": 1.03}, "agreement": "The slab's 2 methods with dispersion agree on the sign, and span 0.42 eV, or 15% of r²SCAN+rVV10's value. RPBE, without dispersion, has the same sign as r²SCAN+rVV10.", "zero_point_term_to_add_eV": {"r²SCAN+rVV10": -0.05}}, {"quantity": "reaction energy to the lowest adsorbed product found", "definition": "The energy of the lowest adsorbed product found, less that of the surface before the step. It came from a later check, which compared the minima that DFT had already met with any new ones that a learned potential proposed and DFT relaxed. No path to it is given. In it the adatom is on 3 terrace atoms, and has O at 1.70 Å (clear of the terrace), O at 1.84 Å (on 1 terrace atom) and O at 1.84 Å (on 1 terrace atom).", "eV": {"r²SCAN+rVV10": 0.56, "rev-vdW-DF2": 0.46, "RPBE": 0.34}, "agreement": "The slab's 2 methods with dispersion agree on the sign, and span 0.10 eV, or 18% of r²SCAN+rVV10's value. RPBE, without dispersion, has the same sign as r²SCAN+rVV10."}, {"quantity": "desorption energy from the lowest adsorbed product found", "definition": "The energy of the products apart less that of this adsorbed product. No barrier to it was searched for.", "eV": {"r²SCAN+rVV10": 3.32, "rev-vdW-DF2": 2.9, "RPBE": 1.58}, "agreement": "The slab's 2 methods with dispersion agree on the sign, and span 0.42 eV, or 13% of r²SCAN+rVV10's value. RPBE, without dispersion, has the same sign as r²SCAN+rVV10."}], "rate_constants": {"about": "log₁₀ of rates in s⁻¹ over one saddle at one site, by harmonic transition-state theory. Each takes its method's energies, and r²SCAN+rVV10's quantum vibrations of the atoms that the zero-point terms cover, with those under 50 cm⁻¹ raised to that. The spread is that of the methods with dispersion. It isn't the whole error, since tunnelling, other paths, anharmonic motion and the other atoms' entropy are left out. None is given where a barrier is too low for the theory, or from a molecule that the method binds by under 3kT. They haven't been checked against measurements, and aren't rates of growth or etching.", "tables": [{"of": "From the surface before the step over saddle 2. The products lie above this saddle, so the whole step can be far slower.", "rates": [{"celsius": 25, "log10_per_second": {"r²SCAN+rVV10": -4.2, "rev-vdW-DF2": -2.3, "RPBE": -2.4}, "spread_in_decades": 1.9}, {"celsius": 250, "log10_per_second": {"r²SCAN+rVV10": 3.0, "rev-vdW-DF2": 4.1, "RPBE": 4.0}, "spread_in_decades": 1.1}, {"celsius": 600, "log10_per_second": {"r²SCAN+rVV10": 6.8, "rev-vdW-DF2": 7.5, "RPBE": 7.5}, "spread_in_decades": 0.7}]}]}, "notes": ["In the surface after the step the other adsorbed O atoms are in the lowest arrangement that was relaxed for this record, so the energies to the gas include their rearranging."], "states": {"about": "All of these are r²SCAN+rVV10's, unless a key names another method. An atom's number is its place in the cell, and a bonded neighbour is any atom within about 1.3 times the sum of the covalent radii, which at a saddle can be a mere contact. Energies count from the surface before the step, with any arriving gas far away. An imaginary wavenumber is from DFT's curvature along a direction that the optimiser's model gave, so its size is a lower limit. Atoms' moments are Hirshfeld's. Where a molecule has no bound empty level, its LUMO is a state of its box. A d band's centre is taken from 10 eV below the Fermi level to 5 eV above. The dipole is the whole cell's, and is positive where its positive end is on top.", "in_order": [{"state": "the surface before the step", "is": "a minimum", "energy_eV": 0.0, "lengths_Å": {"Ir65–O68": 4.46, "Ir49–O68": 2.02, "Ir50–O68": 2.05, "Ir54–O68": 2.01}, "bonded_neighbours_Å": {"Ir49": "O68 2.02, 9 Ir at 2.61 to 2.84", "Ir50": "O69 2.05, O68 2.05, 9 Ir at 2.66 to 2.86", "Ir54": "O68 2.01, 9 Ir at 2.59 to 2.86", "Ir65": "O66 1.70, O67 1.83, Ir56 2.53, Ir52 2.53, Ir53 2.85", "O68": "Ir54 2.01, Ir49 2.02, Ir50 2.05"}, "bader_charges_e": {"Ir49": 0.25, "Ir50": 0.46, "Ir54": 0.25, "Ir65": 1.08, "O68": -0.81}, "moments_muB": {"cell": 0.64, "Ir49": 0.0, "Ir50": 0.0, "Ir54": 0.0, "Ir65": 0.29, "O68": 0.0}, "work_function_eV": 6.08, "d_band_centres_from_the_fermi_level_eV": {"Ir49": -2.61, "Ir50": -2.64, "Ir54": -2.58, "Ir65": -2.85}, "dipole_e_Å": -0.26}, {"state": "the path's start", "is": "a minimum", "energy_eV": 0.0, "lengths_Å": {"Ir65–O68": 4.46, "Ir49–O68": 2.02, "Ir50–O68": 2.05, "Ir54–O68": 2.01}}, {"state": "saddle 1", "is": "a saddle", "energy_eV": 0.52, "lengths_Å": {"Ir65–O68": 3.66, "Ir49–O68": 2.02, "Ir50–O68": 2.05, "Ir54–O68": 2.0}, "angles_deg": {"Ir49–O68–Ir65": 60, "Ir50–O68–Ir65": 146, "Ir54–O68–Ir65": 100}, "imaginary_wavenumber_per_cm": 47, "bonded_neighbours_Å": {"Ir49": "O68 2.02, 9 Ir at 2.60 to 2.89", "Ir50": "O68 2.05, O69 2.06, 9 Ir at 2.64 to 2.88", "Ir54": "O68 2.00, 9 Ir at 2.58 to 2.89", "Ir65": "O66 1.69, O67 1.81, Ir52 2.51, Ir53 2.77", "O68": "Ir54 2.00, Ir49 2.02, Ir50 2.05"}, "bader_charges_e": {"Ir49": 0.25, "Ir50": 0.46, "Ir54": 0.26, "Ir65": 1.07, "O68": -0.83}, "work_function_eV": 5.99, "dipole_e_Å": -0.21, "other_bonds_since_the_reactants": "Ir56–Ir65 parted"}, {"state": "intermediate 1", "is": "a minimum", "energy_eV": 0.11, "lengths_Å": {"Ir65–O68": 3.08, "Ir49–O68": 2.04, "Ir50–O68": 2.03, "Ir54–O68": 1.99}, "bonded_neighbours_Å": {"Ir49": "O68 2.04, 10 Ir at 2.56 to 2.94", "Ir50": "O68 2.03, O69 2.06, 9 Ir at 2.62 to 2.91", "Ir54": "O68 1.99, 9 Ir at 2.56 to 2.94", "Ir65": "O66 1.70, O67 1.82, Ir52 2.51, Ir49 2.56, Ir53 2.86", "O68": "Ir54 1.99, Ir50 2.03, Ir49 2.04"}, "bader_charges_e": {"Ir49": 0.23, "Ir50": 0.47, "Ir54": 0.26, "Ir65": 1.1, "O68": -0.84}, "moments_muB": {"cell": 0.53, "Ir49": -0.01, "Ir50": 0.0, "Ir54": 0.0, "Ir65": 0.28, "O68": 0.0}, "work_function_eV": 6.04, "dipole_e_Å": -0.23, "other_bonds_since_the_reactants": "Ir49–Ir65 formed, and Ir56–Ir65 parted"}, {"state": "saddle 2", "is": "a saddle", "energy_eV": 0.99, "lengths_Å": {"Ir65–O68": 2.24, "Ir49–O68": 2.02, "Ir50–O68": 2.71, "Ir54–O68": 2.03}, "angles_deg": {"Ir49–O68–Ir65": 73, "Ir50–O68–Ir65": 138, "Ir54–O68–Ir65": 122}, "imaginary_wavenumber_per_cm": 139, "bonded_neighbours_Å": {"Ir49": "O68 2.02, 10 Ir at 2.54 to 2.88", "Ir50": "O69 2.06, 9 Ir at 2.65 to 2.86", "Ir54": "O68 2.03, 9 Ir at 2.62 to 2.86", "Ir65": "O66 1.69, O67 1.86, O68 2.24, Ir49 2.54, Ir52 2.66, Ir53 2.74", "O68": "Ir49 2.02, Ir54 2.03, Ir65 2.24"}, "bader_charges_e": {"Ir49": 0.21, "Ir50": 0.27, "Ir54": 0.23, "Ir65": 1.2, "O68": -0.8}, "work_function_eV": 6.0, "dipole_e_Å": -0.21, "other_bonds_since_the_reactants": "Ir56–Ir65 parted"}, {"state": "the path's end", "is": "a minimum", "energy_eV": 0.99, "lengths_Å": {"Ir65–O68": 2.11, "Ir49–O68": 2.01, "Ir50–O68": 2.82, "Ir54–O68": 2.1}, "bonded_neighbours_Å": {"Ir49": "O68 2.01, 10 Ir at 2.54 to 2.89", "Ir50": "O69 2.05, 9 Ir at 2.65 to 2.85", "Ir54": "O68 2.10, 9 Ir at 2.64 to 2.85", "Ir65": "O66 1.69, O67 1.87, O68 2.11, Ir49 2.54, Ir52 2.68, Ir53 2.73", "O68": "Ir49 2.01, Ir54 2.10, Ir65 2.11"}, "bader_charges_e": {"Ir49": 0.21, "Ir50": 0.25, "Ir54": 0.2, "Ir65": 1.24, "O68": -0.81}, "work_function_eV": 6.01, "dipole_e_Å": -0.22, "other_bonds_since_the_reactants": "Ir49–Ir65 formed, and Ir56–Ir65 parted"}, {"state": "the surface after the step", "is": "a minimum", "bonded_neighbours_Å": {"Ir49": "9 Ir at 2.67 to 2.72", "Ir50": "O70 2.03, 9 Ir at 2.64 to 2.76", "Ir54": "9 Ir at 2.65 to 2.76"}, "bader_charges_e": {"Ir49": -0.05, "Ir50": 0.2, "Ir54": -0.05}, "work_function_eV": 5.83, "dipole_e_Å": -0.12}, {"state": "the leaving gas", "is": "a molecule of IrO₃", "lengths_Å": {"Ir65–O68": 1.71}, "bonded_neighbours_Å": {"Ir65": "O66 1.69, O68 1.71, O67 1.72", "O68": "Ir65 1.71"}, "bader_charges_e": {"Ir65": 1.86, "O68": -0.61}, "moments_muB": {"molecule": 1.0, "O67": 0.42, "Ir65": 0.39, "O68": 0.37, "O66": -0.18}, "homo_lumo_gap_eV": {"r²SCAN+rVV10": 1.11}}]}, "structures": {"about": "Positions in Å of the reacting groups and the atoms that hold them, with the vacuum along +z. The minima and saddles are r²SCAN+rVV10's. The slab is periodic in its plane, so two bonded atoms may be printed a cell apart.", "the path's start": "Ir49 -0.03 6.20 12.61; Ir50 -1.43 8.58 12.70; Ir52 1.29 3.88 12.60; Ir53 2.71 6.27 12.63; Ir54 1.43 8.64 12.64; Ir56 4.12 3.93 12.61; Ir65 2.70 4.27 14.67; O66 2.67 3.11 15.89; O67 2.73 6.10 14.65; O68 0.07 7.79 13.86", "saddle 1": "Ir49 -0.03 6.17 12.66; Ir50 -1.45 8.61 12.70; Ir52 1.32 3.86 12.56; Ir53 2.73 6.29 12.64; Ir54 1.43 8.67 12.64; Ir56 4.08 3.96 12.57; Ir65 1.88 4.79 14.82; O66 1.38 3.67 15.97; O67 2.71 6.39 14.64; O68 0.07 7.82 13.83", "saddle 2": "Ir49 -0.10 6.26 12.67; Ir50 -1.44 8.62 12.58; Ir52 1.36 3.87 12.60; Ir53 2.78 6.24 12.62; Ir54 1.42 8.59 12.66; Ir56 4.11 3.93 12.55; Ir65 1.18 5.48 14.72; O66 0.59 4.41 15.89; O67 2.83 6.33 14.59; O68 0.49 7.52 14.12", "the path's end": "Ir49 -0.10 6.28 12.67; Ir50 -1.44 8.63 12.57; Ir52 1.37 3.87 12.61; Ir53 2.79 6.23 12.61; Ir54 1.41 8.58 12.65; Ir56 4.12 3.92 12.55; Ir65 1.20 5.51 14.71; O66 0.67 4.42 15.90; O67 2.88 6.33 14.58; O68 0.54 7.44 14.18"}, "notes_on_the_results": {"doubts": ["The program warned of the electronic state or energy of the surface before the step (unconfirmed state).", "The program warned of the electronic state or energy of the path's start (unconfirmed state).", "The program warned of the electronic state or energy of intermediate 1 (unconfirmed state)."]}, "run_times": ["search for an adatom's site with the learned potential PET-MAD and D3(BJ), 2 runs (71 atoms): 369 to 659 s each on 16 vCPUs (AMD EPYC).", "r²SCAN+rVV10 relaxation, with the learned potential PET-MAD choosing the steps, 13 runs (67 to 71 atoms): 139 to 8,466 s each on 16 vCPUs (AMD EPYC, AMD EPYC 9755, Intel Xeon, Intel Xeon 6975P-C).", "r²SCAN+rVV10 single point, with a search for lower electronic states, 19 runs (67 to 71 atoms): 629 to 4,304 s each on 16 vCPUs (AMD EPYC, AMD EPYC 9755, Intel Xeon, Intel Xeon 6975P-C, Intel Xeon Platinum 8259CL).", "r²SCAN+rVV10 relaxations of a molecule in the DFT code, from several shapes and spins (4 atoms): 1,653 s on 8 vCPUs (AMD EPYC).", "starts for a second search with the learned potential PET-MAD and D3(BJ), 2 runs (71 atoms): 219 to 291 s each on 8 vCPUs (AMD EPYC).", "searches for saddles and their ends with a learned potential, and not DFT, 7 runs (71 atoms): 74 to 153 s each on one shared H100.", "single points on a second search's paths with the learned potential PET-MAD and D3(BJ), 2 runs (71 atoms): 54 to 82 s each on 4 vCPUs (AMD EPYC, Intel Xeon).", "search for the step's paths with the learned potential PET-MAD and D3(BJ), 2 runs (71 atoms): 1,320 to 1,582 s each on 16 vCPUs (AMD EPYC).", "r²SCAN+rVV10 search for saddles and their ends in the DFT code, with the learned potential PET-MAD choosing the steps, 2 runs (71 atoms): 10,670 to 20,935 s each on 16 vCPUs (AMD EPYC, AMD EPYC 9755).", "relaxations with the learned potential PET-MAD and D3(BJ) (67 atoms): 226 s on 8 vCPUs (AMD EPYC).", "r²SCAN+rVV10 relaxation of a molecule in the DFT code, with the learned potential PET-MAD choosing the steps, 3 runs (4 atoms): 115 to 422 s each on 8 vCPUs (AMD EPYC, Intel Xeon).", "r²SCAN+rVV10 single point of a molecule in the DFT code, with a search for lower electronic states, 2 runs (4 atoms): 73 to 118 s each on 8 vCPUs (Intel Xeon).", "rev-vdW-DF2 single point of a molecule in the DFT code, with a search for lower electronic states (4 atoms): 122 s on 8 vCPUs (Intel Xeon).", "RPBE single point of a molecule in the DFT code, with a search for lower electronic states (4 atoms): 38 s on 8 vCPUs (Intel Xeon).", "rev-vdW-DF2 single point, with a search for lower electronic states, 3 runs (71 atoms): 562 to 985 s each on 16 vCPUs (AMD EPYC 9755, Intel Xeon).", "RPBE single point, with a search for lower electronic states, 3 runs (71 atoms): 574 to 587 s each on 16 vCPUs (AMD EPYC 9755, Intel Xeon 6975P-C, Intel Xeon Platinum 8375C).", "rev-vdW-DF2 single points on 3 structures in the DFT code, with a search for lower electronic states (71 atoms): 1,209 s on 16 vCPUs (AMD EPYC).", "RPBE single points on 3 structures in the DFT code, with a search for lower electronic states (71 atoms): 1,750 s on 16 vCPUs (AMD EPYC).", "r²SCAN+rVV10 force constants by finite differences in the DFT code, 9 runs (67 to 71 atoms): 2,569 to 26,871 s each on 16 vCPUs (AMD EPYC, AMD EPYC 9755, Intel Xeon, Intel Xeon 6975P-C).", "r²SCAN+rVV10 force constants by finite differences in the DFT code (4 atoms): 640 s on 8 vCPUs (Intel Xeon).", "search for paths from an adatom's other sides with the learned potential PET-MAD and D3(BJ) (71 atoms): 792 s on 16 vCPUs (AMD EPYC).", "relaxations with a learned potential, and not DFT (71 atoms): 1 s on one shared H100.", "r²SCAN+rVV10 rough relaxation of a proposed saddle across its mode in the DFT code, with the learned potential PET-MAD choosing the steps, 2 runs (71 atoms): 2,323 to 2,332 s each on 16 vCPUs (AMD EPYC 9755).", "r²SCAN+rVV10 rough relaxation of a proposed minimum in the DFT code, with the learned potential PET-MAD choosing the steps (71 atoms): 2,040 s on 16 vCPUs (AMD EPYC 9755).", "rev-vdW-DF2 single points on 4 structures in the DFT code, with a search for lower electronic states (71 atoms): 2,569 s on 16 vCPUs (AMD EPYC 9755).", "RPBE single points on 4 structures in the DFT code, with a search for lower electronic states (71 atoms): 2,387 s on 16 vCPUs (AMD EPYC 9755)."]}